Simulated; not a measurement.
{"formula": "ZrGeSeS3", "space_group": "Cmc2_1", "property": "spin–orbit splittings at the band edges", "method": {"name": "r²SCAN with spin–orbit coupling", "program": "dft", "known_error": "In our tests on 11 semiconductors with no atom heavier than tellurium, r²SCAN's split-off energies were typically 5% under the measured ones (in Carrier and Wei, arXiv:cond-mat/0403409), while its gaps are usually too narrow, and its spin splittings have had only one test against measurement (Sakano et al., arXiv:1205.3005)."}, "notes": ["The bands, and so the gap, were made self-consistent with spin–orbit coupling, with no atom moved.", "Coordinates of k are in the reciprocal axes of the conventional cell."], "caution": "The crystal's structure or ground state is in some doubt; see the notes after the results.", "values": {"r²SCAN_gap_without_the_coupling_eV": 0.85, "r²SCAN_gap_with_the_coupling_eV": 0.83, "valence_top_at": "near k = (0.03, 1, 0)", "conduction_bottom_at": "near k = (0, 0, 0.46)", "valence_spin_splitting_meV": 21, "valence_spin_splitting_coefficient_α_eV_Å": 0.23, "conduction_spin_splitting_meV": 0}, "structure": {"cell": {"a": 3.624, "b": 14.328, "c": 10.374}, "sites": [["Zr", "4a", 0, 0.1512, 0], ["Ge", "4a", 0, 0.2805, 0.2076], ["Se", "4a", 0, 0.216, 0.4263], ["S", "4a", 0, 0.1177, 0.7422], ["S", "4a", 0, 0.4085, 0.6614], ["S", "4a", 0, 0.4793, 0.4863]], "relaxed_in": "r²SCAN+rVV10", "starting_structure": "a calculated one from the Open Quantum Materials Database"}, "ground_state": {"method": "r²SCAN+rVV10", "program": "dft", "energy_above_hull_meV_per_atom": 76, "magnetic_order": "none"}, "notes_on_the_results": {"notes": ["Without the coupling, neither edge is a threefold level that lies clear of the other bands, so no split-off energy is given.", "Spins at the valence edge: the band's two branches lie 21 meV apart. The edge lies 0.048 Å⁻¹ from the zone-boundary point k = (0, 1, 0), where time reversal makes them meet, and 7.0 meV higher than the band there. Near that point they part by 2αk, with a linear coefficient α of 0.23 eV Å along [1 0 0], 0.10 along [0 1 0], and next to nothing at right angles to both. The spins circle round the point at right angles to k, in Rashba's pattern. Their component along any one axis makes up at most 84% of their squared length, with each direction of k weighted by its splitting squared. Rashba's pattern makes up 87% of the spins' squared length, with the same weights.", "Spins at the conduction edge: the band's two branches lie within 1 meV of each other. The edge lies 0.025 Å⁻¹ from the zone-boundary point k = (0, 0, 0.5), where time reversal makes them meet, and 1.1 meV lower than the band there. That is more than the splitting, so the edge has been moved by something else, and no linear coefficient describes it.", "The remaining notes are on the crystal's structure and ground state.", "At its size, the gap in r²SCAN+rVV10 is typically 20 to 40% too narrow, by our tests, and can be under half the real one."]}, "run_times": {"this_property": ["r²SCAN single point, 2 runs (12 atoms): 14 s (40 k-points) and 34 s (180 k-points) on 4 vCPUs (AMD EPYC).", "r²SCAN single point with band energies (12 atoms, 96 k-points, bands at 100 k-points): 14 s on 16 vCPUs (AMD EPYC).", "r²SCAN single point with band energies (12 atoms, 96 k-points, bands at 8 k-points): 24 s on 4 vCPUs (AMD EPYC).", "r²SCAN+SOC single point with band energies (12 atoms, 81 k-points, with a search for the band edges over many further k-points): 55 s on 16 vCPUs (AMD EPYC).", "Together these used 23 vCPU-minutes."]}}